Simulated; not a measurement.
{"formula": "YCu2Sn2", "space_group": "P4/nmm", "property": "phonon-limited electrical resistivity", "method": {"name": "An attempt at harmonic phonons and their coupling to the electrons by linear response in r²SCAN, without spin–orbit coupling", "program": "dft", "known_error": "In our tests, several metals that have been made had an imaginary phonon in PBEsol, and of the 48 that didn't, three had one in r²SCAN."}, "notes": ["The remaining notes are on the crystal's structure and ground state.", "r²SCAN puts grey tin, the reference for Sn, about 0.1 eV per atom too far below white tin, the metal (against the real difference in Mehl et al., arXiv:2010.07168). So a metal's formation energy can be about 0.1 eV too high for each Sn atom, as our fit to measured intermetallics also finds, with a wide scatter. That changes its energy above the hull only where elemental Sn is a competing phase."], "caution": "The crystal's structure or ground state is in some doubt; see the notes after the results.", "structure": {"origin_choice": 2, "cell": {"a": 4.342, "c": 10.741}, "sites": [["Y", "2c", 0.25, 0.25, 0.235], ["Cu", "2a", 0.75, 0.25, 0], ["Cu", "2c", 0.25, 0.25, 0.6394], ["Sn", "2b", 0.75, 0.25, 0.5], ["Sn", "2c", 0.25, 0.25, 0.8703]], "relaxed_in": "r²SCAN", "starting_structure": "a calculated one from the Materials Project"}, "values": {"resistivity_300K_microohm_cm": null}, "ground_state": {"method": "r²SCAN", "program": "dft", "energy_above_hull_meV_per_atom": 48, "magnetic_order": "none"}, "notes_on_the_results": {"notes": ["No value is given. In r²SCAN it has an imaginary harmonic phonon, of 3.2i meV at Γ. The crystal may distort, or be held by its atoms' own motion, or the functional may be wrong. A mode this small can also come from too few k-points. Over the two modes of that frequency, Cu has 52% of the atoms' mean square displacement, Sn 36% and Y 12%. That displacement is 100% in the plane of a and b. Of the mean square motion between Cu and its nearest neighbours (Sn), 1% is along the bonds and the rest across them.", "The remaining notes are on the crystal's structure and ground state.", "Learned potentials relaxed some other structures of this formula and put them higher, and DFT didn't calculate them, so one may still be lower."]}, "run_times": {"this_property": ["r²SCAN single point, 2 runs (10 atoms): 9 s (64 k-points) and 21 s (432 k-points) on 4 vCPUs (AMD EPYC).", "r²SCAN relaxation (10 atoms, 196 k-points, 3 steps): 8 s on 16 vCPUs (AMD EPYC).", "r²SCAN DFPT electron–phonon coupling with its ground state, Boltzmann resistivity and Eliashberg equations, stopped early after an imaginary phonon (10 atoms, 216 k-points, 8-point q-mesh): 2.2 min on 60 vCPUs (AMD EPYC).", "Together these used 2.2 vCPU-hours."]}}